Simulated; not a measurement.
{"formula": "TaB2", "space_group": "P6/mmm", "property": "relaxed structure and ground state", "method": {"name": "PBE", "program": "VASP 6.6.1", "in_general": "The crystal is relaxed with density functional theory in VASP, a plane-wave PAW code, using PBE, a GGA functional, with spin. DFT starts from a learned potential's guess (PET-MAD or PET-OMat) where that lies near the starting structure, and from the starting structure too where the guess goes far. A few collinear magnetic orders are tried wherever a moment survives, and the relaxation keeps the starting symmetry unless such an order lowers it. All this is at 0 K, for perfectly ordered crystals, without zero-point energy, spin–orbit coupling, a Hubbard U or long-range dispersion forces. VASP gives the energies, forces and stresses, and our own optimiser moves the atoms and the cell, with the stress corrected for the finite cutoff."}, "values": {"volume_Å3_per_atom": 9.22, "density_g_per_cm3": 12.16, "formation_energy_eV_per_atom": -0.65, "band_gap_eV": 0.0, "magnetic_order": "none"}, "structure": {"cell": {"a": 3.101, "c": 3.323}, "sites": [["Ta", "1a", 0, 0, 0], ["B", "2d", "1/3", "2/3", 0.5]], "relaxed_in": "PBE", "starting_structure": "a measured one from the Crystallography Open Database", "before_relaxation": {"space_group": "P6/mmm", "cell": {"a": 3.098, "c": 3.24}, "sites": [["Ta", "1a", 0, 0, 0], ["B", "2d", "1/3", "2/3", 0.5]]}}, "measured": ["Measured at an unlisted temperature: a = 3.098 Å and c = 3.240 Å (Rieger et al., Monatshefte für Chemie - Chemical Monthly, 1965; COD 1510838). The relaxed volume is 2.8% larger."], "notes_on_the_results": {"notes": ["Relaxed TaB₂: space group P6/mmm, 3 atoms in the primitive cell, 9.22 Å³ per atom, 12.16 g/cm³", "Neighbours: Ta has 12 B at 2.44 Å and 8 Ta (6 at 3.10 and 2 at 3.32 Å). B has 3 B at 1.79 Å and 6 Ta at 2.44 Å.", "Formation energy: −0.650 eV per atom, from bcc Ta (space group Im-3m) and α-rhombohedral B (space group R-3m).", "Magnetism: no moments. No lower state came from starting with parallel spins.", "Band gap (PBE): none, so it is a metal. The density of states at the Fermi level, averaged over about 0.1 eV, is 0.33 per eV per atom."]}, "run_times": {"this_calculation": ["VASP, PBE single point, 3 runs (3 atoms, light settings): from 6 s (10×10×10 k-mesh) to 15 s (10×10×10 k-mesh, spin-polarised) on 16 vCPUs, summing to 32 s.", "The learned potential PET-OMat, finite-difference Hessian to precondition DFT's relaxation, 2 runs (3 atoms): 12 to 13 s each on 4 vCPUs (AMD EPYC).", "VASP, PBE relaxation, 2 runs (3 atoms, 2 steps): 12 s (900 k-points) and 33 s (4,624 k-points) on 16 vCPUs (AMD EPYC).", "VASP, PBE single point with band energies (3 atoms, 2,028 k-points, bands at 317 k-points): 17 s on 16 vCPUs (AMD EPYC).", "Together these used 27 vCPU-minutes."]}}